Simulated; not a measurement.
{"formula": "ScFe5Ga7", "space_group": "Imm2", "property": "relaxed structure and formation energy", "method": {"name": "r²SCAN", "program": "dft", "known_error": "On magnetic metals in our tests, it missed measured formation enthalpies by 0.08 eV per atom and volumes by 2% on average. Its competing phases and elements may have used any of our builds. Put on one zero, their energies agreed within 0.13 meV per atom in nine of ten, but about one magnetic run in fifty ended in another state."}, "notes": ["A learned potential took the relaxation's first steps, and DFT finished it. No distortion of lower symmetry was looked for, except any that an order of spins or orbitals brings, so the crystal may be unstable against one.", "The hull is built from a list of measured and predicted phases of these elements, in the same method. Most of those were relaxed by a learned potential and then loosely by DFT, which in a few left the potential's cell as it was.", "In our tests the cohesive energies of 22 transition metals missed by 0.4 eV per atom on average, and a compound carries its elements' errors in proportion.", "The states at the Fermi level are averaged over about 0.1 eV.", "A label such as Fe1 counts that element's sites, in the structure's order.", "The formation energy is relative to hcp Sc (ferromagnetic in r²SCAN, unlike the real metal; the moments lower that metal by about 40 meV per Sc atom), ferromagnetic bcc Fe and α-Ga.", "Our list of phases has no other structure of this formula, so none was compared.", "r²SCAN puts the magnetic metals Cr, Fe and Co too low in energy beside many of their compounds, so one that has been made can seem unstable, most of all where that element is among its competing phases. In our tests, the formation energies of CoSb, Co₂P, Zr₂Co, HfCo₂, FeGe, FeSi and Cr₃Si lay about 0.1 to 0.2 eV per atom above measured ones, but those of Pt's alloys with Cr or Fe (CrPt₃, FePt, FePt₃ and Fe₃Pt) lay about as far below.", "r²SCAN can give a metal moments that are too large, or that the real one lacks, and can choose the wrong order."], "values": {"formation_energy_eV_per_atom": -0.253, "energy_above_hull_meV_per_atom": 12, "cohesive_energy_eV_per_atom": 3.89, "band_gap_eV": 0.0, "states_at_fermi_level_per_eV_per_atom": 0.41, "unenhanced_sommerfeld_coefficient_mJ_per_K2_per_mol_of_atoms": 0.97, "density_g_per_cm3": 7.31, "volume_Å3_per_atom": 14.19, "magnetic_order": "ferromagnetic", "kind_of_order_is_decided_in_this_method": true, "net_moment_μB_per_formula_unit": 11.25, "dimensions_of_bonding": 3, "is_polar": true, "nearest_neighbours_Å": {"Fe–Ga": 2.48, "Fe–Fe": 2.49, "Sc–Ga": 2.78}, "neighbours": {"Sc": "10 Ga at 2.78 to 3.22 Å and 10 Fe (2 at 3.23, 4 at 3.25 and 4 at 3.31 Å)", "Fe1": "4 Fe at 2.49 Å, 6 Ga (2 at 2.58, 2 at 2.62 and 2 at 2.63 Å) and 2 Sc at 3.23 Å [distorted icosahedron]", "Fe2": "7 Ga at 2.48 to 2.63 Å, 3 Fe (2 at 2.49 and 1 at 2.53 Å) and 2 Sc at 3.25 and 3.31 Å [icosahedron]", "Ga1": "4 Fe at 2.59 Å, 9 Ga at 2.66 to 3.24 Å and 1 Sc at 2.89 Å", "Ga2": "6 Fe (4 at 2.57 and 2 at 2.62 Å), 1 Sc at 2.78 Å and 7 Ga (1 at 2.90, 2 at 3.00 and 4 at 3.21 Å)", "Ga3": "4 Fe at 2.48 Å, 6 Ga (2 at 2.65, 2 at 2.66 and 2 at 2.75 Å) and 2 Sc at 3.22 Å [distorted icosahedron]", "Ga4": "5 Fe (2 at 2.48, 2 at 2.56 and 1 at 2.63 Å), 5 Ga at 2.65 to 3.00 Å and 2 Sc at 3.04 Å", "Ga5": "5 Fe (2 at 2.55, 1 at 2.58 and 2 at 2.63 Å), 8 Ga (4 at 2.75 to 2.81 and 4 at 3.21 to 3.24 Å) and 1 Sc at 2.88 Å"}, "lowest_mixture_of_other_formulas": [{"formula": "ScFe6Ga6", "space_group": "Immm", "share_of_atoms": 0.714, "formation_energy_eV_per_atom": -0.275, "structure_is_from": "the Materials Project"}, {"formula": "ScFeGa5", "space_group": "P4/mmm", "share_of_atoms": 0.154, "formation_energy_eV_per_atom": -0.361, "structure_is_from": "the Materials Project"}, {"formula": "FeGa3", "space_group": "P4_2/mnm", "share_of_atoms": 0.132, "formation_energy_eV_per_atom": -0.103, "structure_is_from": "the Materials Project"}], "energy_above_that_mixture_meV_per_atom": 12}, "structure": {"cell": {"a": 5.025, "b": 8.567, "c": 8.569}, "sites": [["Sc", "2a", 0, 0, 0], ["Fe", "2b", 0, 0.5, 0.2633], ["Fe", "8e", 0.2479, 0.2505, 0.7543], ["Ga", "2a", 0, 0, 0.3375], ["Ga", "2a", 0, 0, 0.6756], ["Ga", "2b", 0, 0.5, 0.7343], ["Ga", "4d", 0, 0.3012, 0.4978], ["Ga", "4d", 0, 0.3359, 0.0107]], "relaxed_in": "r²SCAN", "before_relaxation": {"source": "a calculated one from the Alexandria database", "space_group": "Imm2", "cell": {"a": 5.034, "b": 8.591, "c": 8.554}, "sites": [["Sc", "2a", 0, 0, 0], ["Fe", "2b", 0, 0.5, 0.2631], ["Fe", "8e", 0.246, 0.2515, 0.7555], ["Ga", "2a", 0, 0, 0.339], ["Ga", "2a", 0, 0, 0.6764], ["Ga", "2b", 0, 0.5, 0.7342], ["Ga", "4d", 0, 0.3039, 0.4973], ["Ga", "4d", 0, 0.3339, 0.0128]]}}, "run_times": {"relaxation_and_ground_state": ["The learned potential PET-OMat, first guess at the structure, which DFT may not use (13 atoms): 10 s on 4 vCPUs (Intel Xeon).", "r²SCAN single point, 2 runs (13 atoms): 20 s (45 k-points, spin-polarised) and 26 s (256 k-points, light settings) on 4 vCPUs.", "r²SCAN single point, 16 runs (spin-polarised): from 13 s (13 atoms, 256 k-points, light settings) to 3.3 min (52 atoms, 144 k-points) on 16 vCPUs (AMD EPYC), summing to 11 min.", "r²SCAN relaxation, 6 runs (spin-polarised): from 27 s (13 atoms, 256 k-points, 5 steps) to 99 s (52 atoms, 64 k-points, 5 steps) on 16 vCPUs (AMD EPYC), summing to 5.8 min.", "r²SCAN single point with band energies (13 atoms, 576 k-points, bands at 233 k-points, spin-polarised): 77 s on 16 vCPUs (AMD EPYC).", "Together these used 5.0 vCPU-hours."]}}